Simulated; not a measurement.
{"formula": "MgCo3MnO8", "space_group": "C2", "property": "magnetic ordering temperature, exchange couplings and magnons", "method": {"name": "r²SCAN+U (U = 2.3 eV on Co and 1.7 eV on Mn) fit to collinear orders' energies, with a classical Monte Carlo", "program": "The DFT code and UppASD 6.0.2", "known_error": "On oxides and fluorides with a U it was mostly too low, and came within a quarter of the measured ordering temperature for 7 of 9 in our first test but only 1 of 11 in a second, where it gave 0.1 to 2 times the measured one, and it was far too high for a ferromagnetic iodide."}, "notes": ["These values belong to the calculated collinear order, which may well not be the real one, and another order would have others.", "The couplings are from the energies of collinear orders, with the relaxed crystal held. 26 runs were made, in cells of up to 26 atoms. The k-meshes have 32 to 64 points.", "The Curie–Weiss temperature is much rougher than an ordering temperature, and can have the wrong sign where couplings compete.", "A coupling's neighbours are the number of such pairs that an atom of its first site has, on average.", "With a U the couplings and magnons may still be too strong. Classical spins order too low, which can hide that in the temperature.", "An element's sites are numbered as they come in the structure.", "The remaining notes are on the crystal's structure and ground state.", "In our tests on oxides, the gap in r²SCAN with a U missed measured ones by 0.5 eV on average, and was about as often too wide as too narrow.", "r²SCAN+U can choose the wrong magnetic order, or give one to a crystal that really has none."], "structure": {"cell": {"a": 9.68, "b": 5.608, "c": 6.811, "beta": 134.11}, "sites": [["Mg", "2a", 0, 0, 0], ["Co", "2b", 0, 0.7515, 0.5], ["Co", "4c", 0.2395, 0.496, 0.4756], ["Mn", "2b", 0, 0.2427, 0.5], ["O", "4c", 0.0661, 0.2331, 0.2936], ["O", "4c", 0.0677, 0.7589, 0.2967], ["O", "4c", 0.1788, 0.9928, 0.7047], ["O", "4c", 0.1841, 0.4975, 0.6942]], "relaxed_in": "r²SCAN+U (U = 2.3 eV on Co and 1.7 eV on Mn)", "starting_structure": "a calculated one from the Materials Project"}, "values": {"neel_temperature_K": 3.6, "mean_field_temperature_K": 30, "curie_weiss_temperature_K": -5.3, "model_keeps_the_order": null, "magnon_bandwidth_meV": null, "mean_spins_with_what_they_induce_μB": {"Co1": 1.0, "Mn": 3.0}, "chief_couplings": [{"pair": "Co1–Mn", "distance_Å": 2.75, "neighbours": 1, "spins": "parallel", "J_meV": 6.4}, {"pair": "Co1–Mn", "distance_Å": 2.85, "neighbours": 1, "spins": "opposed", "J_meV": 0.55}, {"pair": "Co1–Mn", "distance_Å": 4.84, "neighbours": 2, "spins": "half opposed", "J_meV": -0.03}, {"pair": "Co1–Mn", "distance_Å": 4.89, "neighbours": 2, "spins": "half opposed", "J_meV": -0.1}, {"pair": "Co1–Mn", "distance_Å": 7.35, "neighbours": 2, "spins": "parallel", "J_meV": 0.04}, {"pair": "Co1–Mn", "distance_Å": 7.38, "neighbours": 2, "spins": "opposed", "J_meV": 0.02}, {"pair": "Co1–Co1", "distance_Å": 5.6, "neighbours": 4, "spins": "half opposed", "J_meV": 0.94}, {"pair": "Co1–Co1", "distance_Å": 5.6, "neighbours": 2, "spins": "opposed", "J_meV": -0.11}, {"pair": "Co1–Co1", "distance_Å": 5.64, "neighbours": 4, "spins": "half opposed", "J_meV": -0.07}, {"pair": "Co1–Co1", "distance_Å": 6.81, "neighbours": 2, "spins": "parallel", "J_meV": 0.05}, {"pair": "Co1–Co1", "distance_Å": 6.95, "neighbours": 2, "spins": "opposed", "J_meV": -0.04}, {"pair": "Mn–Mn", "distance_Å": 5.6, "neighbours": 2, "spins": "opposed", "J_meV": -1.49}, {"pair": "Mn–Mn", "distance_Å": 5.6, "neighbours": 4, "spins": "half opposed", "J_meV": -0.94}, {"pair": "Mn–Mn", "distance_Å": 5.64, "neighbours": 4, "spins": "half opposed", "J_meV": 0.05}, {"pair": "Mn–Mn", "distance_Å": 6.81, "neighbours": 2, "spins": "parallel", "J_meV": 0.05}]}, "ground_state": {"method": "r²SCAN+U", "program": "dft", "energy_above_hull_meV_per_atom": 79, "magnetic_order": "antiferromagnetic"}, "notes_on_the_results": {"notes": ["They are fitted to E = −Σ J e·e over pairs of unit vectors, so a positive J favours parallel spins. There are 16 couplings, out to 7.4 Å, which take in those of longer bonds. Of the couplings, 1 is too small to tell from none, and taken as none. The fit has no separate term for one bond within that reach, at 7.37 Å, so its coupling is either missing or taken in by others. The fit misses the energies by 0.02 meV per spin, where those energies span 8.2 meV per spin.", "All of one atom's couplings add up to: Co1 +6.31, Mn +8.98 meV. In such a sum each counts as positive where it favours this order. In the model, parallel spins lie 1.2 meV per spin above this order, with the structure held.", "Cooled in UppASD, the model ends in a spiral or canted state, 0.01 meV per spin below this order. That gain is 0.4% of the cooled state's energy. In that state the Co1–Mn pairs at 2.75 Å that are parallel in this order have a mean cosine of +0.96, and the Co1–Co1 pairs at 5.60 Å that are opposed in this order have a mean cosine of −0.55. The gain is under twice what the fit misses its own energies by, so it doesn't show which state is really lower.", "In a classical Monte Carlo (UppASD) the cooled state orders at 3.6 K, against 30 K in mean field. That state isn't the collinear order that was calculated, but is nearly level with it and has no net moment either, so its temperatures are taken for the crystal's.", "With the same couplings, quantum spins that all had one S would have mean-field and Curie–Weiss temperatures (S + 1)/S times as large as these classical ones. But the model's moments differ in size, and if the real spins do too, no such factor holds.", "The remaining notes are on the crystal's structure and ground state.", "Another structure of this formula, one from the Materials Project in space group Cm, lies 11 meV per atom below the crystal."]}, "run_times": {"this_property": ["r²SCAN+U single point, 9 runs (26 atoms, 32 k-points, spin-polarised): 19 to 32 s each on 16 vCPUs (AMD EPYC), summing to 3.7 min.", "r²SCAN+U single point, 17 runs (spin-polarised): from 36 s (13 atoms, 4×4×4 k-mesh) to 1.8 min (26 atoms, 36 k-points) on 4 vCPUs (AMD EPYC), summing to 24 min.", "UppASD, classical Heisenberg Monte Carlo temperature scan with the model's ground state (4 spins and 46 couplings per cell, supercells of some thousands of spins): 33 s on 16 vCPUs (AMD EPYC).", "Together these used 2.7 vCPU-hours."]}}